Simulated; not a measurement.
{"formula": "Tl2LaNpSe4", "space_group": "P2/m", "property": "orbital make-up of the electronic states", "method": {"name": "r²SCAN+rVV10, with Löwdin's projections of the states", "program": "our DFT code", "known_error": "In our tests on 61 crystals, our DFT code and VASP agreed within 0.05 eV on a centre and 1 point on a share nine times in ten, but another choice of orbitals often changes a share by 10 to 60% of itself, and typically moves a centre by 0.1 eV, or by 0.3 for an early metal's d and 0.7 for a metal's p."}, "notes": ["Our DFT code projects the states on free atoms' orbitals, made orthogonal by Löwdin's method, and our own script averages over energy, so counts and shares are approximate.", "A shell's centre is the mean energy of the middle 80% of its filled states, over all its element's atoms, and its marks are the means around their 10% and 90% points. Its count includes its share of the bonds, so a formally empty shell has one too.", "Energies are from the valence-band top, and states are counted down to −12 eV, or −17 for Tl 6s, Tl 6p, La 5d, Np 6d and Se 4p. A shell may have gaps between its marks, so its centre is a mean and needn't be a level. Weight in a distant band can pull a mark far out, and the centre too.", "In reality the 5f states of Np are much changed by spin–orbit coupling and by correlation, which are left out, so their figures are only a rough guide.", "The shares of the highest filled and the lowest empty state are means over any states that are degenerate with them. Those within 0.3 eV can differ, since a flatter band nearby can outweigh that state.", "The rest of the states lies in shells that aren't named, such as most elements' outer s, or in no orbital, as between the atoms. Most metals' empty p shells aren't projected on, so their neighbours' counts and shares take in part of that weight.", "The d shells of La and Np are wide enough to take in part of the neighbours' states, so their weight in the filled states can be too high.", "The f shell of La is empty in the free atom, so its count is mixed in from other states, and its weight in the filled states depends much on the projection.", "These states are calculated without spin–orbit coupling, which would split Se 4p and Tl 6p.", "The remaining notes are on the crystal's structure and ground state.", "A partly filled 5f shell has several states in r²SCAN, and a calculation can end in one that is up to 0.1 eV per atom above the lowest, with another gap and another ranking of the magnetic orders.", "The ground state's moments on neptunium are the spins alone, without the orbital moments that spin–orbit coupling brings. The real moments on neptunium, and their order, may be quite different, or they may vanish.", "r²SCAN puts the filled 5f levels of neptunium too high and the empty ones too low, so the real gap may be much wider than r²SCAN's.", "With spin–orbit coupling a gap in r²SCAN+rVV10 is usually too narrow, so it needn't be nearer the real one than the gap without.", "r²SCAN+rVV10 can choose the wrong magnetic order, or give one to a crystal that really has none."], "structure": {"cell": {"a": 7.498, "b": 4.327, "c": 8.013, "beta": 108.16}, "sites": [["Tl", "1a", 0, 0, 0], ["Tl", "1e", 0.5, 0.5, 0], ["La", "1f", 0, 0.5, 0.5], ["Np", "1g", 0.5, 0, 0.5], ["Se", "2m", 0.2435, 0, 0.7138], ["Se", "2n", 0.2684, 0.5, 0.2889]], "relaxed_in": "r²SCAN+rVV10", "starting_structure": "a calculated one from the Alexandria database"}, "values": {"filled_shells": {"Tl 6s": {"electrons_per_atom": 1.9, "centre_eV": -5.08, "lower_mark_eV": -6.3, "upper_mark_eV": -1.7}, "Tl 6p": {"electrons_per_atom": 0.9, "centre_eV": null, "lower_mark_eV": null, "upper_mark_eV": -2.2}, "La 5d": {"electrons_per_atom": 1.8, "centre_eV": null, "lower_mark_eV": null, "upper_mark_eV": -1.7}, "La 4f": {"electrons_per_atom": 0.2, "centre_eV": -2.05, "lower_mark_eV": -3.3, "upper_mark_eV": -0.9}, "Np 6d": {"electrons_per_atom": 1.9, "centre_eV": null, "lower_mark_eV": null, "upper_mark_eV": -1.9}, "Np 5f": {"electrons_per_atom": 4.2, "centre_eV": -0.68, "lower_mark_eV": -2.0, "upper_mark_eV": -0.4}, "Se 4p": {"electrons_per_atom": 4.5, "centre_eV": -2.74, "lower_mark_eV": -4.3, "upper_mark_eV": -1.7}}, "shares_within_0.3_eV_of_the_valence_band_top_percent": {"Np 5f": 70, "Se 4p": 20, "Np 6d": 3, "La 5d": 2, "Tl 6p": 2, "La 4f": 1, "the rest": 1}, "shares_within_0.3_eV_of_the_conduction_band_bottom_percent": {"Np 5f": 66, "La 5d": 10, "Np 6d": 10, "Se 4p": 4, "Tl 6p": 4, "La 4f": 2, "the rest": 3}, "shares_of_the_highest_filled_state_percent": {"Np 5f": 69, "Se 4p": 26, "La 5d": 2, "Tl 6p": 1, "La 4f": 1, "the rest": 1}, "shares_of_the_lowest_empty_state_percent": {"Np 6d": 44, "La 5d": 34, "Se 4p": 10, "La 4f": 1, "Tl 6p": 1, "the rest": 9}}, "ground_state": {"method": "r²SCAN+rVV10", "program": "our DFT code", "energy_above_hull_meV_per_atom": 1, "magnetic_order": "antiferromagnetic"}, "notes_on_the_results": {"notes": ["Part of Tl 6p lies far down, among the s bands, which pull its lower mark down to −12.8 eV, and can pull its centre too, which comes out at −4.47 eV, so neither is given as a value.", "Part of La 5d lies far down, among the s bands, which pull its lower mark down to −11.4 eV, and can pull its centre too, which comes out at −3.64 eV, so neither is given as a value.", "Part of Np 6d lies far down, among the s bands, which pull its lower mark down to −12.7 eV, and can pull its centre too, which comes out at −4.10 eV, so neither is given as a value."]}, "run_times": {"this_property": ["Our DFT code, r²SCAN+rVV10 single point with density of states (16 atoms, 72 k-points, 364-point k-mesh for the density of states, spin-polarised): 3.0 min on 16 vCPUs (Intel Xeon)."]}}